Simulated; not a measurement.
{"step": "Rh(acac)2* + O* → Rh(acac)* + CH3C(O)2CHC(CH3)O*", "abbreviations": {"acac": "acetylacetonate, C5H7O2"}, "face": "Rh(211)", "about": "Part of a network of reactions for the thermal atomic layer deposition of Rh on itself. The slab was cut from the crystal at rev-vdW-DF2's lattice (a = 3.811 Å), and is 8.4 Å thick, with its lowest 50% of atoms held. It has (111) terraces three atoms wide, between (100) steps. In rev-vdW-DF2's tests of this slab with Cl, CO and an adatom, a finer k-mesh than the energies' moved an energy of adsorption by up to 0.02 eV (1.3%), a wider cell (where the site was the same) by 0.006 eV (0.4%), and more held layers by 0.03 eV (1.7%), where the percentages are of those energies' mean size. The clean slab has no moment in rev-vdW-DF2, but r²SCAN+rVV10 has a magnetic state that is 2 meV an atom lower, which isn't used.", "method": "Plane-wave PAW DFT in our DFT code. rev-vdW-DF2 made the structures and vibrations, from starts that learned potentials proposed, and r²SCAN+rVV10, optB88-vdW and RPBE are single points on those structures. optB88-vdW is close kin to rev-vdW-DF2, so their agreement shows little, and RPBE has no dispersion, so it binds large fragments too weakly. A star marks what is adsorbed. Each fragment is alone in its cell on a clean face, where a film that grows is crowded and rough. Energies are electronic, with no zero-point energy unless they say so. The slab is Rh120, with its lowest 60 atoms held, in a cell of 1.78 nm² by 25 Å, with a dipole correction. Its k-mesh is 2×2 shifted for structures and 2×2 shifted for energies, which are extrapolated from a Gaussian smearing of 0.2 eV. Each energy had a search for lower electronic states. rev-vdW-DF2's also tested for a magnet, and the other methods have spin only where it found one. Wavenumbers are with the slab held still, so by the reduced mass the stretch of a bond to one of its atoms is too low, by up to about half where that atom is much the lighter. Reactants and products are each at their lowest found, and apart, from runs that aren't among those timed here. Atoms count as bonded within 1.22 times the sum of their covalent radii plus 0.1 Å, and hollows of different stacking aren't told apart.", "search": "The learned potential PET-MAD began 64 scans, and refined the lowest. Another learned potential climbed from 32 copies of the lowest tops. DFT tried 2 of the lowest paths, and a lower one may exist. Moves between sites and conformers are taken to be faster than the step. One calculator jumped between all these structures, which is the likely cause of any warning on its trajectory's energy.", "known_errors": ["Against 15 barriers of small molecules on Ru, Rh, Ir and NiAl, derived from measurements (three are those of functionals that match molecular beams, one of them RPBE), the mean absolute error was 0.41 eV (46% of the mean size) in rev-vdW-DF2, 0.50 (55%) in r²SCAN+rVV10, 0.35 (39%) in optB88-vdW and 0.16 (18%) in RPBE. On average rev-vdW-DF2 put the 7 from the gas 0.56 eV (77%) too low, the 5 splittings on the surface 0.29 eV (31%) too low and the 3 recombinations 0.28 eV (22%) too high. In rev-vdW-DF2, 29 differences between them of over 0.2 eV (0.87 on average) were 58% off, and 86% had the right sign. So rev-vdW-DF2 missed our pass mark (0.2 eV and 25%, with differences under 50% off and 85% right in sign). RPBE met it. Trends between faces are barely tested. No measured case had a halogen, a precursor or a large ligand, or was on Mo or a silicide.", "In all 26 whole reactions that were checked against tabulated enthalpies (of metal halides, carbonyls and RuO₄), all four methods put the way from the gaseous precursor to the film too far uphill, by a mean 1.6 to 1.9 eV a molecule (47% to 57% of the mean size). Their spread doesn't show this error, and how it's shared among the steps is unknown.", "A random 162 steps were searched again on PET-MAD alone, about three times as hard and from another seed. In rev-vdW-DF2 its top was over 0.1 eV lower (about 14% of a typical barrier) in 24, and that much higher in 11. Only 10 of the lower ones were converged saddles that lead to the products, and those were at most 0.5 eV lower.", "As a test of the program alone, VASP made r²SCAN+rVV10 single points on the same structures for 1099 steps of smaller fragments without spin. Its barriers differed from our DFT code's by a mean 0.004 eV (0.6% of their mean size), and by at most 0.03."], "outcome": "The top is a saddle that was converged on DFT's forces, with a negative curvature along its mode. DFT relaxations from its two sides gave the structures before and after it. Those could stop at 0.05 eV/Å, so either may be a shelf and no true minimum. It's the highest point of a path of several stages, not all of which DFT followed.", "top_above_the_reactants_eV": {"r²SCAN+rVV10": 2.02, "optB88-vdW": 1.89, "RPBE": 1.77}, "reaction_energy_eV": {"rev-vdW-DF2": 0.52, "r²SCAN+rVV10": 0.29, "optB88-vdW": 0.63, "RPBE": 1.17, "range": "0.88 eV, 135% of their mean size (0.34 eV without RPBE)", "signs": "agree"}, "rates": {"about": "By transition-state theory, at kT/h over the highest in free energy of the top and the two sides, with no tunnelling, diffusion or count of equivalent paths. Where two fragments meet, a constant is per site, and is to be multiplied by both coverages. The adsorbate's atoms vibrate harmonically on a rigid slab, with imaginary modes and those under 50 cm⁻¹ raised to that, which understates the entropy of what is loosely bound.", "°C": [200, 300, 400], "forward": {"rev-vdW-DF2_zero_point_change_to_the_top_eV": -0.05, "rev-vdW-DF2_prefactor_over_the_top_at_300_°C_per_s": "1.7e+13", "log10_rate_constant_per_s": {"rev-vdW-DF2": [-6.3, -2.9, -0.4], "r²SCAN+rVV10": [-7.9, -4.1, -1.5], "optB88-vdW": [-6.5, -3.0, -0.5], "RPBE": [-5.2, -1.9, 0.4], "range": [2.7, 2.2, 1.9], "range_without_RPBE": [1.6, 1.2, 1.1]}}, "backward": {"rev-vdW-DF2_zero_point_change_to_the_top_eV": -0.09, "rev-vdW-DF2_prefactor_over_the_top_at_300_°C_per_s": "4.9e+14", "log10_rate_constant_per_s": {"rev-vdW-DF2": [1.0, 3.5, 5.3], "r²SCAN+rVV10": [-3.0, 0.3, 2.5], "optB88-vdW": [2.0, 4.4, 6.0], "RPBE": [9.1, 10.2, 11.0], "range": [12.1, 9.9, 8.5], "range_without_RPBE": [5.0, 4.1, 3.5]}}}, "in_rev-vdW-DF2": {"apart": {"Rh(acac)2*": "Rh to 5 Rh; C to 1 Rh (×4); O to 1 Rh (×2)", "O*": "O to 2 Rh", "Rh(acac)*": "Rh to 5 Rh; C to 1 Rh (×2); O to 1 Rh", "CH3C(O)2CHC(CH3)O*": "C to 1 Rh (×2); O to 2 Rh (×3)"}, "along_the_path": {"before": {"eV_against_the_top_on_the_structures_mesh": -1.06, "parting_Rh1–O7_Å": 2.2, "forming_C6–O30_Å": 3.09, "bonded": "Rh to 5 Rh; C to 1 Rh (×4); O to 2 Rh (×2); O to 1 Rh"}, "top": {"eV_against_the_top_on_the_structures_mesh": 0.0, "parting_Rh1–O7_Å": 3.45, "forming_C6–O30_Å": 1.94, "bonded": "Rh to 5 Rh; C to 2 Rh; C to 1 Rh (×3); O to 1 Rh (×2); O to 2 Rh"}, "after": {"eV_against_the_top_on_the_structures_mesh": -1.65, "parting_Rh1–O7_Å": 4.59, "forming_C6–O30_Å": 1.35, "bonded": "Rh to 5 Rh; C to 2 Rh; O to 1 Rh (×2); C to 1 Rh (×2); O to 2 Rh"}}, "at_the_top": {"bonds_to_the_slab_Å": {"Rh1–Rh(s)": [2.55, 2.61, 2.61, 2.63, 2.71], "C8–Rh(s)": [2.1, 2.19], "C10–Rh(s)": [2.43], "O15–Rh(s)": [2.08], "C20–Rh(s)": [2.15], "O21–Rh(s)": [2.19], "C22–Rh(s)": [2.19], "O30–Rh(s)": [1.92, 1.99]}, "own_bonds_Å": {"C2–C6": 1.5, "C6–O7": 1.19, "C8–C10": 1.45, "C10–C11": 1.51, "C10–O15": 1.3, "C16–C20": 1.51, "Rh1–O21": 2.16, "C20–O21": 1.36, "C20–C22": 1.46, "C22–C24": 1.45, "C24–C25": 1.5, "Rh1–O29": 2.07, "C24–O29": 1.27}, "bader_charge_e": -1.17, "bader_charges_e": {"Rh1": 0.44, "C2": 0.07, "C6": 1.13, "O7": -1.1, "C8": -0.28, "C10": 0.69, "C11": 0.02, "O15": -1.03, "C16": 0.02, "C20": 0.52, "O21": -0.97, "C22": -0.12, "C24": 0.81, "C25": 0.01, "O29": -1.05, "O30": -0.78}, "work_function_eV": {"clean": 5.14, "with_it": 4.31}, "d_band_centre_of_the_bonded_atoms_when_clean_eV": -1.72, "largest_move_of_a_slab_atom_Å": 0.18, "wavenumbers_cm-1": "449i 50 53 60 63 76 94 95 102 108 131 143 151 160 173 175 181 195 199 226 231 250 255 261 279 291 315 321 380 384 400 411 473 499 511 521 527 556 578 618 631 810 851 852 888 894 919 972 975 978 987 990 993 999 1029 1073 1125 1194 1231 1260 1320 1332 1336 1337 1343 1380 1405 1406 1408 1415 1421 1424 1426 1427 1474 1793 2914 2929 2936 2954 2974 2993 2996 3001 3017 3028 3039 3041 3060 3075"}}, "notes": ["Whatever has over nine atoms other than H is in a wider cell than the rest. Each energy is taken against its own cell's clean slab.", "Past the top further bonds part, to give Rh(acac)* + CH3C(CH)O* + CH3C(O)O*, so the path doesn't end at the equation's products, and any backward rate follows only from detailed balance."], "run_times": ["a search for a fragment's poses with the learned potential PET-MAD (149 atoms): 1,575 s on 16 vCPUs (AMD EPYC).", "a search for a step's saddles with the learned potential PET-MAD (150 atoms): 11,723 s on 16 vCPUs (Intel Xeon).", "rev-vdW-DF2 search for a saddle and its ends in our DFT code, with the learned potential PET-MAD choosing the steps (150 atoms): 3,474 s on 16 vCPUs (AMD EPYC).", "rev-vdW-DF2 relaxation of a slab in our DFT code (120 atoms): 124 s on 16 vCPUs (AMD EPYC).", "rev-vdW-DF2 single point on a slab in our DFT code, with a search for lower electronic states, 3 runs (120 to 150 atoms): 351 to 678 s each on 16 vCPUs (AMD EPYC, Intel Xeon).", "r²SCAN+rVV10 single point on a slab in our DFT code, with a search for lower electronic states, 2 runs (120 to 150 atoms): 295 to 298 s each on 16 vCPUs (AMD EPYC).", "optB88-vdW single point on a slab in our DFT code, with a search for lower electronic states, 2 runs (120 to 150 atoms): 85 to 346 s each on 16 vCPUs (AMD EPYC, Intel Xeon).", "RPBE single point on a slab in our DFT code, with a search for lower electronic states, 2 runs (120 to 150 atoms): 93 to 174 s each on 16 vCPUs (AMD EPYC, Intel Xeon).", "searches for saddles and their ends with a learned potential, and not DFT (150 atoms): 43 s on one shared H100.", "rev-vdW-DF2 force constants of an adsorbate by finite differences in our DFT code, 5 runs (150 atoms): 2,414 to 6,429 s each on 16 vCPUs (AMD EPYC, Intel Xeon)."]}